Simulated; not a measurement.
{"formula": "PbSnCl4", "space_group": "P2_1/c", "property": "Mössbauer parameters", "of": {"nucleus": "119Sn"}, "method": {"name": "r²SCAN+rVV10", "program": "dft", "known_error": "In our tests its isomer shifts missed 27 measured ones by 0.12 mm/s on average, and its splittings were typically a quarter off, and too large for tin(II)."}, "notes": ["The parameters are for atoms at rest. Velocities are for the γ ray of 23.87 keV. The splitting has the sign of eQVzz, for the excited level's tabulated quadrupole moment Q of −132 mb (Stone, IAEA, INDC(NDS)-0833, 2021).", "The isomer shift is against CaSnO₃ or SnO₂, from the density at the nucleus by a straight line that is fitted to the measured shifts of 27 sites. How well it ranks similar crystals hasn't been tested.", "Spin–orbit coupling is left out, which can move the gradients at and beside Pb and Sn. In our tests it moved some heavy elements' by next to nothing, and Bi's in Bi₂Se₃ by over half.", "The remaining notes are on the crystal's structure and ground state.", "Without spin–orbit coupling, the gap in r²SCAN+rVV10 of a halide of Tl or Pb is typically about 10% too narrow.", "With spin–orbit coupling a gap in r²SCAN+rVV10 is usually too narrow, so it needn't be nearer the real one than the gap without."], "structure": {"cell": {"a": 7.009, "b": 7.014, "c": 7.012, "beta": 90.29}, "sites": [["Pb", "2a", 0, 0, 0], ["Sn", "2d", 0.5, 0, 0.5], ["Cl", "4e", 0.1577, 0.1519, 0.3497], ["Cl", "4e", 0.3469, 0.6589, 0.3395]], "relaxed_in": "r²SCAN+rVV10", "starting_structure": "a calculated one from the Alexandria database"}, "values": {"sites": {"Sn": {"isomer_shift_mm_per_s": 4.34, "quadrupole_splitting_mm_per_s": -0.31, "Vzz_1e21_V_per_m2": 3.67, "asymmetry": 0.15, "Vzz_axis": "at 66° to its shortest bond (to Cl)"}}}, "ground_state": {"method": "r²SCAN+rVV10", "program": "dft", "energy_above_hull_meV_per_atom": 56, "magnetic_order": "none"}, "notes_on_the_results": {"notes": ["By Löwdin's projections, Sn's valence shell holds 1.95 s and 1.29 p electrons, of which the p orbital along the axis of Vzz holds 0.39 electrons, and the two across it 0.45 each on average. These counts move charge from anions to cations, so they compare only between sites with like neighbours, and to about 0.03 electron. In our tests an imbalance of under 0.2 electron followed the gradient poorly. In a few test crystals an s electron was worth about +3.6 mm/s of shift, and a p electron −0.4."]}, "run_times": {"this_property": ["r²SCAN+rVV10 single point with electric field gradients (12 atoms, 108 k-points): 9 s on 16 vCPUs (Intel Xeon).", "r²SCAN+rVV10 single point (12 atoms, 108 k-points): 11 s on 16 vCPUs (Intel Xeon).", "Together these used 5.3 vCPU-minutes."]}}